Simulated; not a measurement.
{"formula": "Na4U3TiN8", "space_group": "C2", "property": "Bader charges", "method": {"name": "r²SCAN, with Bader's analysis of the density", "program": "our DFT code", "known_error": "In our tests on over 100 crystals, our DFT code's and VASP's mean charges of an element differed by 0.01 e in the median, and by about 0.3 e at most, in perchlorates, where our DFT code's match a calculation with all the electrons."}, "notes": ["Sites are numbered by element in the order of the structure's list, and are given only where an element's atoms differ by 0.05 e or more.", "A Bader charge is not an oxidation state: in a salt it's usually smaller, and in an alloy it also counts how the atoms share the space.", "Our own script averages the atoms' charges, and gives any maximum of the density on a bond between two like atoms of a non-metal or metalloid to those atoms.", "The values leave out spin–orbit coupling.", "The remaining notes are on the crystal's structure and ground state.", "A partly filled 5f shell has several states in r²SCAN, and a calculation can end in one that is up to 0.1 eV per atom above the lowest, with another gap and another ranking of the magnetic orders. An order of the 5f electrons can distort a crystal far more here than it really does: in our tests it strained a cubic one by 3.5%. In our tests against measurement, r²SCAN bound U₂N₃ too strongly, by 0.12 to 0.15 eV per atom, though it had UN's formation energy right.", "The ground state's moments on uranium are the spins alone, without the orbital moments that spin–orbit coupling brings. The real moments on uranium, and their order, may be quite different, or they may vanish.", "r²SCAN puts the filled 5f levels of uranium too high and the empty ones too low, so the real gap may be much wider than r²SCAN's.", "The ground state's two gaps alone don't show whether spin–orbit coupling has inverted the bands.", "With spin–orbit coupling a gap in r²SCAN is usually too narrow, unless the bands are inverted, so it needn't be nearer the real one than the gap without.", "r²SCAN can choose the wrong magnetic order, or give one to a crystal that really has none."], "values": {"mean_charges_e": {"Na": 0.84, "U": 2.39, "Ti": 2.04, "N": -1.57}, "charges_of_unlike_sites_e": {"U1": 2.46, "U2": 2.35}, "mean_basin_volumes_Å3": {"Na": 8.8, "U": 16.2, "Ti": 8.7, "N": 16.6}}, "structure": {"cell": {"a": 11.772, "b": 6.797, "c": 6.86, "beta": 125.05}, "sites": [["Na", "2a", 0, 0, 0], ["Na", "2a", 0, 0.498, 0], ["Na", "4c", 0.247, 0.2543, 0.9964], ["U", "2b", 0, 0.0052, 0.5], ["U", "4c", 0.2481, 0.2522, 0.4969], ["Ti", "2b", 0, 0.5231, 0.5], ["N", "4c", 0.0159, 0.7439, 0.318], ["N", "4c", 0.0203, 0.24, 0.3097], ["N", "4c", 0.2211, 0.5034, 0.6805], ["N", "4c", 0.2266, 0.0044, 0.6907]], "relaxed_in": "r²SCAN", "starting_structure": "a calculated one from the Alexandria database"}, "ground_state": {"method": "r²SCAN", "program": "our DFT code", "energy_above_hull_meV_per_atom": 32, "magnetic_order": "antiferromagnetic", "kind_of_order_is_decided_in_this_method": false}, "notes_on_the_results": {"notes": ["The remaining notes are on the crystal's structure and ground state.", "The crystal's relaxation began in space group R-3m with 16 atoms in the primitive cell, and didn't keep that symmetry.", "Against the structure on which the magnetic orders were first compared, the lowest one's relaxation shifts atoms by up to 0.15 Å."]}, "run_times": {"this_property": ["Our DFT code, r²SCAN single point with Bader charges (32 atoms, 512 k-points, spin-polarised): 11 min on 16 vCPUs (Intel Xeon)."]}}